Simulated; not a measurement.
{"defect": "a vacancy of Ge", "place": "2.0 Å into the Si₀.₅Ge₀.₅ from interface 2, strained Si₀.₅Ge₀.₅(001) under SiO₂", "stack": "SiO₂ on strained Si₀.₅Ge₀.₅(001)", "series": ["the Ge vacancy in a stack of SiO₂ on strained Si₀.₅Ge₀.₅(001), by its depth at interface 2, strained Si₀.₅Ge₀.₅(001) under SiO₂"], "model": "The clean cell has 208 atoms and is 10.9 × 10.9 Å in the plane. It repeats 18 Å of Si₀.₅Ge₀.₅ and 12 Å of amorphous SiO₂, with no vacuum. In the plane the Si₀.₅Ge₀.₅ has r²SCAN's lattice constant of Si (a = 5.444 Å). The alloy is ordered, but its atoms that bond to the film's anions are all Si, and so are those that bear H. Its band edges are those of a 16-atom cell, which in r²SCAN lay within 0.06 eV (about 10% of the gap) of the mean of six random 64-atom ones. The film is one small, fully bonded network of about 2.2 g/cm³, which stands in for the glass. The channel's atoms with one, two and three bonds to O number 2, 5 and 2 at interface 1, and 2, 5 and 0 at interface 2. The cell has the bonds of a model of SiO₂ on Si(001). That is one of 48 networks that were annealed by switching bonds under a model of springs, with six H atoms on chosen sorts of site. The learned potential PET-MAD relaxed the lowest, and r²SCAN chose among eight for a low energy, a clean gap, a small field in the channel and a usual density. The cell was aged until 47 anneals and pushes with PET-MAD proposed nothing that r²SCAN put 0.01 eV lower. r²SCAN then relaxed its atoms and its period. A real interface has many local structures, and this is only one. The disorder of so small a cell leaves a built-in field of about 0.5 V/nm in the film, in HSE06, which shifts its levels with depth.", "method": "Plane-wave PAW DFT in our DFT code, with waves that fade out about a cutoff of 510 eV and end at 561, the one k-point (¼, ¼, ¼) and 0.01 eV of Gaussian smearing. The meta-GGA r²SCAN and the screened hybrid HSE06 each relaxed all the atoms, at a fixed lattice. The learned potential PET-MAD, which knows no charge, relaxed 78 starts near this site and proposed 32 forms. Rough neutral single points, and then the relaxed states' orbitals, suggested which charges could be stable with the Fermi level between about -1.6 and 2.5 eV on HSE06's scale below. No charge past ±4 was tried, nor past ±2 in a cell that differs from the clean one only by an O atom or an added H. r²SCAN relaxed the likeliest forms, and some that were built by rule, with the charge +2, +1, 0, −1, −2, −3 or −4. In each charge that it held, it also relaxed any new form among the lowest two that another learned potential found from those forms and 32 or more distortions. That search had two rounds, whose starts and forms are counted together, repeats included. The second had more and other distortions, and handed up to twice as many forms to r²SCAN. In the end each charge's Gaussian was moved across the layers from the defect's centre, by its fitted dipole over that charge and by 4 Å at most. The dipole was fitted again there, and that correction is the one used unless it gave a lower energy. The forms were then ranked again. HSE06 relaxed the lowest of them and further starts, with the charge +2, +1, 0, −1, −2, −3 or −4. Each charge's lowest state was then solved again, in every functional, with a free spin and a search for lower electronic states. A charge counts only if it stays at the defect. Its periodic images are removed by this study's own solution of Komsa and Pasquarello's model, with a Gaussian charge and a fitted dipole between layers of calculated permittivity, lined up at the far atoms. As a check, HSE06 relaxed each state again in a cell of twice the area, without that search. A layer's band edges are calculated apart, in the same functional on a k-mesh, and lined up by the potential at its inner atoms. They are the bulk material's, and lack a thin layer's confinement, though a monolayer's are those of the lone sheet. A crystal's have r²SCAN's shift from spin–orbit coupling, which nothing else has, and a glass's lie in the tails of its bands. No energy has vibrations or temperature.", "known_errors": "Against 10 measured levels of dangling bonds at Si and SiC under SiO₂, HSE06 was 0.58 eV off on average (28% of the gap). That failed our check, as it did no better between like cases than predicting no change. On Si its +1/0 levels were on average 0.31 eV too low (28%), and its 0/−1 levels 0.13 eV too high (12%). On SiC those of a C adatom over a second-layer C, which may not be the measured centre, were 2.01 eV too high (62%). Against 46 measured levels of main-group defects in bulk crystals, placed in the middle of such stacks' channels, HSE06 gave a value for 43, and was 0.13 eV off on average (7% of the gap). That missed our marks, but beat predicting no change between like cases. Against 24 measured levels of transition metals placed likewise, HSE06 was 0.18 eV off on average (13% of the gap). That passed our check. Against 9 measured levels in insulators, which are less surely assigned, HSE06 gave a value for 7, and was 0.54 eV off on average (8% of the insulator's calculated gap), mostly too low. That missed our marks, but beat predicting no change between like cases. Against 36 measured valence offsets at insulators, HSE06 was 0.73 eV off on average (36% of their size), mostly too low. That missed our marks, but beat predicting no change between like cases. HSE06's isotropic hyperfine couplings were a median of 22% from 9 measured ones. That missed our marks, but beat predicting no change between like cases. This stack's HSE06 barrier for electrons from Si₀.₅Ge₀.₅ into amorphous SiO₂, as a mean over its interfaces, is 0.70 eV (23%) under one laboratory's measurement. A 4×4 k-mesh moved r²SCAN's formation energies of seven defects by up to 0.03 eV (about 1%) in a stack on Si that is 12 Å wide, and a Si vacancy's by 0.18 eV (about 5%) in one of 11 Å. The search for forms had one round unless the method says two, and it can miss a lower one, above all in a glass. After one round, a harder search put some charge over 0.1 eV lower in r²SCAN in 18 of 70 random defects, by 0.55 eV on average (19% of those formation energies) and up to 1.3. After two, a third round did so in 8 of 50 others, by 0.47 eV on average (23% of those formation energies) and up to 1.0. A state with fewer than two unpaired electrons had our DFT code's light search for lower electronic states, and its standard one lowered none of 180 such states. In 139 defects, VASP's r²SCAN levels on the same structures differed by 0.02 eV on average (0.8% of the first layer's HSE06 gap).", "notes": ["In HSE06's charge +2, +1 and −3 every held start rebonded, so that the defect left the site at which it was made, or spread into the glass. A level to a charge that stayed includes that rearrangement, which needn't be undone when the carrier returns.", "In HSE06's charge 0, −1 and −2 a neighbouring Si has moved into the vacant site and left its own, which makes another defect. So a level between such a charge and another joins two different defects.", "In HSE06 these atoms have left their sites in the clean stack, by up to 2.7 Å: in charge 0, −1 and −2, Si8. The energies and levels of such a charge include that rearrangement.", "In HSE06's charge −3 the defect's rebonding has left Si17 short of a bond, about 4 Å away and 3.5 Å into the Si₀.₅Ge₀.₅ from interface 2, strained Si₀.₅Ge₀.₅(001) under SiO₂. In HSE06's charge −3 the defect's rebonding has left Ge35 short of a bond, about 5 Å away and 5.9 Å into the Si₀.₅Ge₀.₅ from interface 2, strained Si₀.₅Ge₀.₅(001) under SiO₂. In HSE06's charge −3 the defect's rebonding has left Si38 short of a bond, about 6 Å away and 6.1 Å into the Si₀.₅Ge₀.₅ from interface 2, strained Si₀.₅Ge₀.₅(001) under SiO₂. A carrier on such an atom counts as staying at the defect, but the place given doesn't follow it there.", "A cell of twice the area moves HSE06's energy of charge +2 by +0.24 eV, +1 by +0.20 eV, 0 by +0.58 eV and −1 by +0.25 eV, so the values aren't converged to better than that.", "At a level outside the gap of Si₀.₅Ge₀.₅, one of the two charges would in time give its carrier to those bands. It stays at the defect here, since this thin cell's gap is wider or its own atoms hold it."], "conventions": "Edges, levels and orbitals count from each functional's own valence edge of Si₀.₅Ge₀.₅, where that layer comes nearest to the defect. A formation energy has the Fermi level there, and exchanges atoms with Ge. A solid element has its r²SCAN structure, a dense k-mesh, and no spin unless it's Cr, Mn, Fe, Co or Ni. Atoms keep their numbers in the clean stack. The near atoms' places count from the defect's centre, with z across the layers. Each is at its periodic image nearest that, so a bond may cross the cell's edge. An IAO charge is an atom's charge in our DFT code's intrinsic atomic orbitals. A distortion includes any shift of whole layers against each other, which so small a cell can exaggerate.", "the_site_in_the_clean_stack_in_HSE06": {"atoms": [{"atom": "Ge11", "bonds_angstrom": ["Si 2.372", "Si 2.391", "Si 2.409", "Ge 2.438"], "bond_angles_degrees": [95.6, 104.6, 105.0, 113.5, 114.7, 123.4], "iao_charge": -0.2}], "distances_between_its_neighbours_angstrom": [3.59, 3.77, 3.83, 4.0, 4.05, 4.23]}, "band_edges_eV": {"HSE06": {"Si₀.₅Ge₀.₅": {"valence": 0.0, "conduction": 0.74}, "amorphous SiO₂": {"valence": -4.68, "conduction": 2.79}}, "HISS": {"Si₀.₅Ge₀.₅": {"valence": 0.0, "conduction": 0.98}, "amorphous SiO₂": {"valence": -5.21, "conduction": 3.33}}, "TASK": {"Si₀.₅Ge₀.₅": {"valence": 0.0, "conduction": 0.72}, "amorphous SiO₂": {"valence": -4.43, "conduction": 4.06}}, "r²SCAN": {"Si₀.₅Ge₀.₅": {"valence": 0.0, "conduction": 0.42}, "amorphous SiO₂": {"valence": -4.05, "conduction": 2.31}}, "G₀W₀ from HSE06, in the bulk crystal, on HSE06's scale, with no like correction to the defect's levels": {"known_error": "G₀W₀'s edges aren't shown to be better than the hybrids'. It has no vertex terms or vibrations, its gap of Si is 1.41 eV, or 26% over the 1.12 measured at room temperature, and a start from r²SCAN made seven crystals' gaps 6 to 15% narrower.", "Si₀.₅Ge₀.₅": {"valence": -0.55, "conduction": 0.43}}}, "lowest held charges as the Fermi level rises through the gap of Si₀.₅Ge₀.₅": {"HSE06": ["0"], "HISS": ["0"], "TASK": ["0", "−1"], "r²SCAN": ["0"]}, "charge_transition_levels": [{"charges": "+2/+1", "eV": {"HSE06": -0.64, "HISS": -0.64, "TASK": -0.93}, "against Si₀.₅Ge₀.₅": {"under the valence edge": ["HSE06", "HISS", "TASK"]}, "in_HSE06": {"both_charges_can_be_the_lowest": false, "from the edges of Si₀.₅Ge₀.₅, eV": {"over_valence": -0.64, "under_conduction": 1.38}, "from the edges of amorphous SiO₂, eV": {"over_valence": 4.04, "under_conduction": 3.43}, "at the fixed atoms of charge +2": {"vertical_level_eV": -0.37, "relaxation_energy_eV": 0.27}, "eV in a cell of twice the area": -0.68}}, {"charges": "+2/0", "eV": {"HSE06": -0.86, "HISS": -0.86, "TASK": -0.96}, "against Si₀.₅Ge₀.₅": {"under the valence edge": ["HSE06", "HISS", "TASK"]}, "in_HSE06": {"both_charges_can_be_the_lowest": true, "mass_weighted_distortion_angstrom_root_u": 34.1, "note": "The two charges differ in their bonds, so the distortion and any relaxation energy include that rebonding, which may have a barrier.", "from the edges of Si₀.₅Ge₀.₅, eV": {"over_valence": -0.86, "under_conduction": 1.59}, "from the edges of amorphous SiO₂, eV": {"over_valence": 3.82, "under_conduction": 3.65}, "eV in a cell of twice the area": -0.69}}, {"charges": "+1/0", "eV": {"HSE06": -1.07, "HISS": -1.08, "TASK": -0.98, "r²SCAN": -1.1}, "against Si₀.₅Ge₀.₅": {"under the valence edge": ["HSE06", "HISS", "TASK", "r²SCAN"]}, "in_HSE06": {"both_charges_can_be_the_lowest": false, "mass_weighted_distortion_angstrom_root_u": 31.1, "note": "The two charges differ in their bonds, so the distortion and any relaxation energy include that rebonding, which may have a barrier.", "from the edges of Si₀.₅Ge₀.₅, eV": {"over_valence": -1.07, "under_conduction": 1.81}, "from the edges of amorphous SiO₂, eV": {"over_valence": 3.61, "under_conduction": 3.86}, "at the fixed atoms of charge +1": {"vertical_level_eV": -0.12}, "eV in a cell of twice the area": -0.7}}, {"charges": "0/−1", "eV": {"HSE06": 1.04, "HISS": 1.3, "TASK": 0.66, "r²SCAN": 0.69}, "against Si₀.₅Ge₀.₅": {"over the conduction edge": ["HSE06", "HISS", "r²SCAN"], "in the gap": ["TASK"]}, "in_HSE06": {"both_charges_can_be_the_lowest": false, "mass_weighted_distortion_angstrom_root_u": 5.9, "note": "The two charges differ in their bonds, so the distortion and any relaxation energy include that rebonding, which may have a barrier.", "from the edges of Si₀.₅Ge₀.₅, eV": {"over_valence": 1.04, "under_conduction": -0.3}, "from the edges of amorphous SiO₂, eV": {"over_valence": 5.72, "under_conduction": 1.75}, "at the fixed atoms of charge −1": {"vertical_level_eV": -0.15, "relaxation_energy_eV": 1.19}, "eV in a cell of twice the area": 0.71}}, {"charges": "0/−2", "eV": {"HSE06": 0.93, "HISS": 1.25, "TASK": 0.71, "r²SCAN": 0.64}, "against Si₀.₅Ge₀.₅": {"over the conduction edge": ["HSE06", "HISS", "r²SCAN"], "in the gap": ["TASK"]}, "in_HSE06": {"both_charges_can_be_the_lowest": true, "mass_weighted_distortion_angstrom_root_u": 8.3, "note": "The two charges differ in their bonds, so the distortion and any relaxation energy include that rebonding, which may have a barrier.", "from the edges of Si₀.₅Ge₀.₅, eV": {"over_valence": 0.93, "under_conduction": -0.19}, "from the edges of amorphous SiO₂, eV": {"over_valence": 5.61, "under_conduction": 1.86}, "eV in a cell of twice the area": 0.71}}, {"charges": "−1/−2", "eV": {"HSE06": 0.82, "HISS": 1.2, "TASK": 0.75, "r²SCAN": 0.59}, "against Si₀.₅Ge₀.₅": {"over the conduction edge": ["HSE06", "HISS", "TASK", "r²SCAN"]}, "in_HSE06": {"both_charges_can_be_the_lowest": false, "mass_weighted_distortion_angstrom_root_u": 3.1, "from the edges of Si₀.₅Ge₀.₅, eV": {"over_valence": 0.82, "under_conduction": -0.08}, "from the edges of amorphous SiO₂, eV": {"over_valence": 5.5, "under_conduction": 1.98}, "at the fixed atoms of charge −2": {"vertical_level_eV": 0.41, "relaxation_energy_eV": 0.41}, "eV in a cell of twice the area": 0.71}}, {"charges": "−2/−3", "eV": {"HSE06": 1.21, "HISS": 1.68, "TASK": 1.39, "r²SCAN": 1.02}, "against Si₀.₅Ge₀.₅": {"over the conduction edge": ["HSE06", "HISS", "TASK", "r²SCAN"]}, "in_HSE06": {"both_charges_can_be_the_lowest": true, "mass_weighted_distortion_angstrom_root_u": 31.6, "note": "The two charges differ in their bonds, so the distortion and any relaxation energy include that rebonding, which may have a barrier.", "from the edges of Si₀.₅Ge₀.₅, eV": {"over_valence": 1.21, "under_conduction": -0.47}, "from the edges of amorphous SiO₂, eV": {"over_valence": 5.89, "under_conduction": 1.59}, "at the fixed atoms of charge −3": {"vertical_level_eV": 1.06}, "eV in a cell of twice the area": 1.18}}], "U = E(q+1) + E(q−1) − 2E(q), in eV, by q": {"−1": {"HSE06": -0.22, "HISS": -0.1, "TASK": 0.1, "r²SCAN": -0.1}}, "charge_states": [{"charge": "+2", "formation_energy_eV": {"HSE06": 3.89, "HISS": 4.21}, "in_HSE06": {"net_spin_moment_mu_B": 0, "atoms": [{"atom": "Si3", "bonds_angstrom": {"O160": 1.63, "O205": 1.639, "Ge24": 2.402, "Si12": 2.408}, "bond_angles_degrees": [103.8, 105.5, 106.0, 111.3, 113.3, 116.4], "iao_charge": 1.12, "iao_charge_in_the_clean_stack": 1.09}, {"atom": "Si19", "bonds_angstrom": {"Si28": 2.332, "Ge24": 2.349, "Ge25": 2.372, "Si10": 2.387}, "bond_angles_degrees": [89.9, 109.5, 109.9, 113.4, 115.3, 117.7], "iao_charge": 0.04, "iao_charge_in_the_clean_stack": 0.04}, {"atom": "Si8", "bonds_angstrom": {"O185": 1.653, "Si14": 2.354, "Si7": 2.385, "Ge24": 2.397}, "bond_angles_degrees": [103.2, 106.5, 108.5, 108.8, 113.8, 115.2], "iao_charge": 0.64, "iao_charge_in_the_clean_stack": 0.6}, {"atom": "Ge24", "bonds_angstrom": {"Si19": 2.349, "Si8": 2.397, "Si3": 2.402}, "bond_angles_degrees": [110.9, 119.3, 129.0], "iao_charge": 0.1, "iao_charge_in_the_clean_stack": -0.05}, {"atom": "Si16", "bonds_angstrom": {"Si21": 2.366, "Si7": 2.409, "Si6": 2.42, "Ge27": 2.623}, "bond_angles_degrees": [96.6, 100.1, 102.7, 103.8, 110.5, 135.9], "iao_charge": -0.1, "iao_charge_in_the_clean_stack": -0.08}, {"atom": "Ge27", "bonds_angstrom": {"Si38": 2.425, "Si17": 2.448, "Ge35": 2.559, "Si16": 2.623}, "bond_angles_degrees": [97.8, 99.1, 100.7, 100.9, 110.9, 145.7], "iao_charge": -0.07, "iao_charge_in_the_clean_stack": -0.04}, {"atom": "Si32", "bonds_angstrom": {"Si40": 2.309, "Si23": 2.34, "Ge39": 2.345}, "bond_angles_degrees": [109.8, 114.6, 116.4], "iao_charge": 0.07, "iao_charge_in_the_clean_stack": 0.05}], "distances_across_the_defect_angstrom": {"Si19–Ge24": 2.35, "Si8–Ge24": 2.4, "Si3–Ge24": 2.4, "Si3–Si19": 3.91, "Si3–Si8": 4.14, "Si19–Si8": 4.28}, "new_bonds_angstrom": {"Si3–Ge24": 2.4, "Si8–Ge24": 2.4, "Si16–Ge27": 2.62, "Si19–Ge24": 2.35}, "broken_bonds_angstrom": {"Si16–Ge24": 4.12, "Ge24–Ge27": 4.31, "Ge24–Si32": 4.55}, "largest_move_of_a_host_atom_angstrom": {"within 5 Å": 3.01, "beyond": 0.33}, "localised_orbitals": [{"eV": -0.35, "spin": "both", "filling": 0.0, "share_on_the_near_atoms": 0.67, "largest_shares": {"Ge24": 0.33}}, {"eV": -0.17, "spin": "both", "filling": 0.0, "share_on_the_near_atoms": 0.5, "largest_shares": {"Si32": 0.26, "Ge24": 0.11}}], "included_correction_for_periodic_images_eV": 0.07, "near_atoms_angstrom": {"Ge24": [0.27, 0.37, -0.29], "Si8": [-1.89, 0.91, -1.17], "Si19": [1.41, 1.34, 1.53], "Si3": [1.72, -1.08, -1.53], "O160": [0.86, -1.59, -2.81], "Si7": [-3.16, -1.06, -0.75], "O185": [-1.72, 1.3, -2.77], "O205": [2.99, -0.12, -1.94], "Si16": [-2.23, -2.75, 0.71], "Si10": [2.79, 2.55, 0.01], "Ge27": [-0.34, -2.83, 2.52], "Si14": [-2.74, 2.66, 0.15], "Si12": [2.66, -2.8, -0.12], "Si28": [2.72, -0.13, 2.78], "Ge25": [-0.01, 2.58, 2.97], "Si32": [-2.88, 0.1, 2.98], "Si4": [4.03, 1.02, -1.36], "Si139": [-0.07, -2.81, -3.37], "Ge35": [1.19, -1.46, 4.05], "Si17": [1.36, -4.15, 1.35], "Si23": [-4.16, 1.35, 1.47], "Si6": [-1.47, -4.36, -0.93], "Si40": [-1.43, 1.28, 4.33], "Si21": [-3.96, -4.08, 1.63], "Ge39": [-4.11, -1.42, 4.28], "Si38": [-1.43, -4.16, 4.24]}}, "change of HSE06's formation energy in a cell of twice the area, eV": 0.24}, {"charge": "+1", "formation_energy_eV": {"HSE06": 3.25, "HISS": 3.57, "r²SCAN": 3.26}, "in_HSE06": {"net_spin_moment_mu_B": 1, "atoms": [{"atom": "Si3", "bonds_angstrom": {"O160": 1.642, "O205": 1.65, "Ge24": 2.368, "Si12": 2.394}, "bond_angles_degrees": [105.7, 107.1, 107.3, 109.7, 110.6, 116.3], "iao_charge": 1.1, "iao_charge_in_the_clean_stack": 1.09}, {"atom": "Si19", "bonds_angstrom": {"Si28": 2.32, "Si10": 2.353, "Ge24": 2.357, "Ge25": 2.376}, "bond_angles_degrees": [101.3, 108.0, 109.3, 110.4, 111.5, 116.0], "iao_charge": 0.05, "iao_charge_in_the_clean_stack": 0.04}, {"atom": "Si8", "bonds_angstrom": {"O185": 1.66, "Si14": 2.353, "Si7": 2.386, "Ge24": 2.386}, "bond_angles_degrees": [96.8, 106.6, 108.8, 111.5, 114.2, 117.7], "iao_charge": 0.63, "iao_charge_in_the_clean_stack": 0.6}, {"atom": "Ge24", "bonds_angstrom": {"Si19": 2.357, "Si3": 2.368, "Si8": 2.386}, "bond_angles_degrees": [107.6, 114.8, 123.2], "iao_charge": -0.23, "iao_charge_in_the_clean_stack": -0.05}, {"atom": "Si16", "bonds_angstrom": {"Si21": 2.368, "Si7": 2.417, "Si6": 2.431, "Ge27": 2.631}, "bond_angles_degrees": [95.4, 100.8, 101.7, 103.1, 111.4, 136.3], "iao_charge": -0.09, "iao_charge_in_the_clean_stack": -0.08}, {"atom": "Ge27", "bonds_angstrom": {"Si38": 2.432, "Si17": 2.455, "Ge35": 2.557, "Si16": 2.631}, "bond_angles_degrees": [97.3, 98.5, 100.9, 101.9, 109.9, 145.9], "iao_charge": -0.05, "iao_charge_in_the_clean_stack": -0.04}, {"atom": "Si32", "bonds_angstrom": {"Si40": 2.318, "Si23": 2.343, "Ge39": 2.345}, "bond_angles_degrees": [110.4, 115.6, 117.1], "iao_charge": 0.11, "iao_charge_in_the_clean_stack": 0.05}], "distances_across_the_defect_angstrom": {"Si19–Ge24": 2.36, "Si3–Ge24": 2.37, "Si8–Ge24": 2.39, "Si3–Si19": 3.81, "Si3–Si8": 4.0, "Si19–Si8": 4.17}, "new_bonds_angstrom": {"Si3–Ge24": 2.37, "Si8–Ge24": 2.39, "Si16–Ge27": 2.63, "Si19–Ge24": 2.36}, "broken_bonds_angstrom": {"Si16–Ge24": 3.73, "Ge24–Ge27": 3.86, "Ge24–Si32": 4.31}, "largest_move_of_a_host_atom_angstrom": {"within 5 Å": 2.6, "beyond": 0.29}, "hirshfeld_spins": {"Ge24": 0.52}, "hyperfine_couplings_MHz": [{"atom": "Ge24", "isotope": "Ge-73", "isotropic": -79.2, "principal_values": [-134.3, -51.9, -51.3]}, {"atom": "Si16", "isotope": "Si-29", "isotropic": -65.3, "principal_values": [-69.4, -64.4, -62.1]}, {"atom": "Si10", "isotope": "Si-29", "isotropic": -55.2, "principal_values": [-63.9, -52.1, -49.5]}, {"atom": "Si8", "isotope": "Si-29", "isotropic": -30.0, "principal_values": [-35.0, -28.5, -26.5]}], "localised_orbitals": [{"eV": -0.97, "spin": "up", "filling": 1.0, "share_on_the_near_atoms": 0.45, "largest_shares": {"Ge24": 0.2, "Si8": 0.03, "Si19": 0.03}}, {"eV": -0.01, "spin": "down", "filling": 0.0, "share_on_the_near_atoms": 0.43, "largest_shares": {"Si32": 0.29, "Si16": 0.04}}, {"eV": 0.02, "spin": "up", "filling": 0.0, "share_on_the_near_atoms": 0.44, "largest_shares": {"Si32": 0.32}}, {"eV": 0.39, "spin": "down", "filling": 0.0, "share_on_the_near_atoms": 0.74, "largest_shares": {"Ge24": 0.37}}], "included_correction_for_periodic_images_eV": 0.03, "near_atoms_angstrom": {"Ge24": [0.15, 0.04, -0.04], "Si8": [-1.8, 0.88, -1.14], "Si19": [1.42, 1.32, 1.49], "Si3": [1.67, -1.1, -1.45], "O160": [0.83, -1.59, -2.77], "Si7": [-3.17, -1.03, -0.76], "O185": [-1.65, 1.32, -2.73], "O205": [2.9, -0.09, -1.88], "Si16": [-2.25, -2.71, 0.71], "Si14": [-2.7, 2.63, 0.16], "Si10": [2.77, 2.58, 0.03], "Ge27": [-0.34, -2.81, 2.51], "Si28": [2.72, -0.11, 2.78], "Si12": [2.68, -2.83, -0.13], "Ge25": [0.02, 2.56, 2.95], "Si32": [-2.9, 0.1, 3.0], "Si4": [3.97, 1.04, -1.34], "Si139": [-0.07, -2.81, -3.35], "Ge35": [1.2, -1.46, 4.05], "Si17": [1.38, -4.14, 1.36], "Si23": [-4.16, 1.34, 1.46], "Si6": [-1.49, -4.36, -0.91], "Si40": [-1.41, 1.28, 4.33], "Si21": [-3.94, -4.07, 1.64], "Si38": [-1.41, -4.15, 4.24], "Ge39": [-4.12, -1.44, 4.28]}}, "change of HSE06's formation energy in a cell of twice the area, eV": 0.2}, {"charge": "0", "formation_energy_eV": {"HSE06": 2.18, "HISS": 2.48, "r²SCAN": 2.16}, "in_HSE06": {"net_spin_moment_mu_B": 0, "atoms": [{"atom": "Si3", "bonds_angstrom": {"Si19": 2.375, "Si8": 2.386, "Ge24": 2.436, "Si14": 2.601}, "bond_angles_degrees": [103.0, 103.5, 105.1, 105.8, 117.4, 120.4], "iao_charge": -0.07, "iao_charge_in_the_clean_stack": 1.09}, {"atom": "Si19", "bonds_angstrom": {"Si10": 2.364, "Ge25": 2.37, "Si28": 2.375, "Si3": 2.375}, "bond_angles_degrees": [101.1, 105.4, 106.2, 109.1, 111.1, 123.5], "iao_charge": 0.01, "iao_charge_in_the_clean_stack": 0.04}, {"atom": "Si8", "bonds_angstrom": {"O160": 1.628, "O185": 1.648, "O205": 1.652, "Si3": 2.386}, "bond_angles_degrees": [102.7, 106.7, 108.4, 111.1, 111.8, 115.9], "iao_charge": 1.47, "iao_charge_in_the_clean_stack": 0.6}, {"atom": "Ge24", "bonds_angstrom": {"Si32": 2.402, "Si16": 2.43, "Si3": 2.436, "Ge27": 2.492}, "bond_angles_degrees": [98.2, 105.0, 105.7, 106.5, 117.9, 121.8], "iao_charge": -0.06, "iao_charge_in_the_clean_stack": -0.05}, {"atom": "Si12", "bonds_angstrom": {"Si17": 2.373, "Si2": 2.391, "Ge20": 2.414}, "bond_angles_degrees": [96.5, 97.3, 107.5], "iao_charge": -0.28, "iao_charge_in_the_clean_stack": -0.15}, {"atom": "O160", "bonds_angstrom": {"Si139": 1.604, "Si8": 1.628}, "bond_angles_degrees": [169.9], "iao_charge": -0.9, "iao_charge_in_the_clean_stack": -0.9}, {"atom": "O205", "bonds_angstrom": {"Si8": 1.652, "Si4": 1.658}, "bond_angles_degrees": [153.8], "iao_charge": -0.89, "iao_charge_in_the_clean_stack": -0.88}, {"atom": "Si7", "bonds_angstrom": {"H110": 1.484, "O175": 1.817, "Si16": 2.357, "Ge15": 2.374}, "bond_angles_degrees": [99.8, 109.3, 110.0, 110.5, 111.6, 114.7], "iao_charge": 0.55, "iao_charge_in_the_clean_stack": 0.12}], "distances_across_the_defect_angstrom": {"Si3–Si19": 2.38, "Si3–Si8": 2.39, "Si3–Ge24": 2.44, "Si19–Ge24": 3.78, "Si19–Si8": 3.78, "Si8–Ge24": 4.18}, "new_bonds_angstrom": {"Si3–Si8": 2.39, "Si3–Si14": 2.6, "Si3–Si19": 2.38, "Si3–Ge24": 2.44, "Si7–O175": 1.82, "Si8–O160": 1.63, "Si8–O205": 1.65}, "broken_bonds_angstrom": {"Si3–Si12": 4.56, "Si3–O160": 3.43, "Si3–O205": 3.37, "Si7–Si8": 5.39, "Si8–Si14": 4.26}, "largest_move_of_a_host_atom_angstrom": {"within 5 Å": 3.01, "beyond": 1.21}, "included_correction_for_periodic_images_eV": -0.01, "near_atoms_angstrom": {"Si3": [-0.52, 0.54, 0.04], "Si8": [0.54, 0.19, -2.08], "Si19": [1.21, 1.35, 1.46], "Ge24": [-1.45, -1.33, 1.28], "O205": [2.16, 0.49, -2.01], "O160": [0.31, -1.28, -2.74], "O185": [-0.23, 1.27, -3.05], "Si14": [-2.41, 2.32, 0.15], "Si10": [2.57, 2.74, 0.12], "Si28": [2.59, -0.07, 2.77], "Si12": [2.56, -2.81, -0.22], "Ge27": [-0.03, -2.79, 2.71], "Si32": [-2.84, -0.08, 2.79], "Si4": [3.51, 1.25, -1.42], "Ge25": [-0.04, 2.63, 3.01], "Si16": [-2.93, -2.85, 0.09], "Si139": [-0.19, -2.66, -3.39], "Ge20": [3.85, -1.54, 1.37], "H110": [-3.74, -1.07, -2.4], "Si17": [1.43, -4.16, 1.38], "Si7": [-4.46, -1.67, -1.25], "Ge15": [5.13, -0.06, -0.09], "Si2": [4.36, -4.11, -1.11], "O175": [5.35, -2.83, -2.14]}}, "change of HSE06's formation energy in a cell of twice the area, eV": 0.58, "higher_forms_without_the_electronic_search": {"r²SCAN": [{"eV_higher": 1.21, "net_spin_moment_mu_B": 0}, {"eV_higher": 1.37, "net_spin_moment_mu_B": 0, "new_bonds_angstrom": {"Si3–O185": 1.66, "Si8–Si129": 2.45}, "broken_bonds_angstrom": {"Si129–O185": 3.09}}, {"eV_higher": 1.47, "net_spin_moment_mu_B": 0}, {"eV_higher": 1.69, "net_spin_moment_mu_B": 0, "new_bonds_angstrom": {"Si3–Si4": 2.62, "Si19–O205": 1.7}, "broken_bonds_angstrom": {"Si4–O205": 3.1}}]}}, {"charge": "−1", "formation_energy_eV": {"HSE06": 3.22, "HISS": 3.78, "r²SCAN": 2.85}, "in_HSE06": {"net_spin_moment_mu_B": 1, "atoms": [{"atom": "Si3", "bonds_angstrom": {"Si19": 2.381, "Si8": 2.389, "Ge24": 2.435, "Si14": 2.612}, "bond_angles_degrees": [102.1, 104.3, 104.8, 106.5, 117.3, 120.2], "iao_charge": -0.07, "iao_charge_in_the_clean_stack": 1.09}, {"atom": "Si19", "bonds_angstrom": {"Si10": 2.366, "Ge25": 2.374, "Si28": 2.381, "Si3": 2.381}, "bond_angles_degrees": [100.5, 106.2, 107.3, 108.4, 110.7, 123.3], "iao_charge": 0.01, "iao_charge_in_the_clean_stack": 0.04}, {"atom": "Si8", "bonds_angstrom": {"O160": 1.633, "O185": 1.652, "O205": 1.655, "Si3": 2.389}, "bond_angles_degrees": [102.4, 106.0, 108.8, 110.6, 111.7, 116.9], "iao_charge": 1.46, "iao_charge_in_the_clean_stack": 0.6}, {"atom": "Ge24", "bonds_angstrom": {"Si16": 2.401, "Si32": 2.411, "Si3": 2.435, "Ge27": 2.466}, "bond_angles_degrees": [96.8, 105.0, 107.3, 107.4, 113.6, 124.4], "iao_charge": -0.06, "iao_charge_in_the_clean_stack": -0.05}, {"atom": "Si7", "bonds_angstrom": {"H110": 1.485, "Si16": 2.315, "Ge15": 2.352}, "bond_angles_degrees": [117.1, 118.5, 120.5], "iao_charge": 0.11, "iao_charge_in_the_clean_stack": 0.12}, {"atom": "Si12", "bonds_angstrom": {"Si17": 2.356, "Si2": 2.406, "Ge20": 2.418}, "bond_angles_degrees": [97.1, 98.6, 111.3], "iao_charge": -0.3, "iao_charge_in_the_clean_stack": -0.15}, {"atom": "O160", "bonds_angstrom": {"Si139": 1.606, "Si8": 1.633}, "bond_angles_degrees": [169.3], "iao_charge": -0.9, "iao_charge_in_the_clean_stack": -0.9}, {"atom": "O205", "bonds_angstrom": {"Si8": 1.655, "Si4": 1.661}, "bond_angles_degrees": [154.1], "iao_charge": -0.89, "iao_charge_in_the_clean_stack": -0.88}], "distances_across_the_defect_angstrom": {"Si3–Si19": 2.38, "Si3–Si8": 2.39, "Si3–Ge24": 2.44, "Si19–Ge24": 3.75, "Si19–Si8": 3.77, "Si8–Ge24": 4.18}, "new_bonds_angstrom": {"Si3–Si8": 2.39, "Si3–Si14": 2.61, "Si3–Si19": 2.38, "Si3–Ge24": 2.44, "Si8–O160": 1.63, "Si8–O205": 1.66}, "broken_bonds_angstrom": {"Si3–Si12": 4.59, "Si3–O160": 3.45, "Si3–O205": 3.37, "Si7–Si8": 4.66, "Si8–Si14": 4.27}, "largest_move_of_a_host_atom_angstrom": {"within 5 Å": 3.02, "beyond": 1.19}, "hirshfeld_spins": {"Si7": 0.5}, "hyperfine_couplings_MHz": [{"atom": "Si7", "isotope": "Si-29", "isotropic": -215.5, "principal_values": [-348.4, -149.8, -148.2]}, {"atom": "Si23", "isotope": "Si-29", "isotropic": -55.6, "principal_values": [-58.7, -55.1, -52.9]}, {"atom": "Ge24", "isotope": "Ge-73", "isotropic": -35.3, "principal_values": [-37.0, -34.9, -34.0]}, {"atom": "Si19", "isotope": "Si-29", "isotropic": -16.1, "principal_values": [-19.7, -14.5, -14.2]}], "included_correction_for_periodic_images_eV": 0.02, "near_atoms_angstrom": {"Si3": [-0.52, 0.54, 0.05], "Si8": [0.54, 0.17, -2.06], "Si19": [1.22, 1.35, 1.45], "Ge24": [-1.37, -1.35, 1.34], "O205": [2.16, 0.49, -2.0], "O160": [0.32, -1.29, -2.76], "O185": [-0.23, 1.26, -3.04], "Si14": [-2.43, 2.31, 0.13], "Si10": [2.59, 2.76, 0.12], "Si28": [2.64, -0.06, 2.74], "Si12": [2.55, -2.87, -0.22], "Ge27": [0.02, -2.79, 2.77], "Si32": [-2.82, -0.07, 2.78], "Si16": [-2.84, -2.78, 0.09], "Si4": [3.51, 1.26, -1.41], "Ge25": [-0.03, 2.63, 3.01], "Si7": [-3.85, -1.04, -1.05], "Si139": [-0.19, -2.68, -3.39], "Ge20": [3.88, -1.55, 1.31], "H110": [-3.62, -0.96, -2.51], "Si17": [1.43, -4.16, 1.41], "Ge15": [5.17, 0.0, -0.08], "Si2": [4.32, -4.12, -1.26]}}, "change of HSE06's formation energy in a cell of twice the area, eV": 0.25, "higher_forms_without_the_electronic_search": {"r²SCAN": [{"eV_higher": 0.68, "net_spin_moment_mu_B": 1}, {"eV_higher": 0.72, "net_spin_moment_mu_B": 1}, {"eV_higher": 1.08, "net_spin_moment_mu_B": 1, "new_bonds_angstrom": {"Si3–Si139": 2.54, "Si8–O160": 1.68}, "broken_bonds_angstrom": {"Si139–O160": 3.18}}, {"eV_higher": 1.48, "net_spin_moment_mu_B": 1, "new_bonds_angstrom": {"Si3–Si4": 2.63, "Si19–O205": 1.69}, "broken_bonds_angstrom": {"Si4–O205": 3.07}}, {"eV_higher": 1.58, "net_spin_moment_mu_B": 1, "new_bonds_angstrom": {"Si12–O205": 1.66}, "broken_bonds_angstrom": {"Si3–Si12": 3.26, "Si4–O205": 3.56}}]}}, {"charge": "−2", "formation_energy_eV": {"HSE06": 4.04, "HISS": 4.98, "r²SCAN": 3.44}, "in_HSE06": {"net_spin_moment_mu_B": 0, "atoms": [{"atom": "Si3", "bonds_angstrom": {"Si8": 2.386, "Si19": 2.399, "Ge24": 2.439, "Si14": 2.555}, "bond_angles_degrees": [101.6, 102.7, 105.8, 107.5, 117.9, 119.4], "iao_charge": -0.05, "iao_charge_in_the_clean_stack": 1.09}, {"atom": "Si19", "bonds_angstrom": {"Si10": 2.364, "Si28": 2.378, "Ge25": 2.378, "Si3": 2.399}, "bond_angles_degrees": [99.6, 106.9, 107.0, 108.0, 109.7, 124.8], "iao_charge": -0.03, "iao_charge_in_the_clean_stack": 0.04}, {"atom": "Si8", "bonds_angstrom": {"O160": 1.639, "O185": 1.656, "O205": 1.656, "Si3": 2.386}, "bond_angles_degrees": [102.8, 105.3, 108.5, 110.1, 112.6, 117.0], "iao_charge": 1.45, "iao_charge_in_the_clean_stack": 0.6}, {"atom": "Ge24", "bonds_angstrom": {"Si16": 2.402, "Si32": 2.417, "Si3": 2.439, "Ge27": 2.462}, "bond_angles_degrees": [95.1, 104.3, 106.9, 110.6, 111.9, 124.6], "iao_charge": -0.07, "iao_charge_in_the_clean_stack": -0.05}, {"atom": "Si12", "bonds_angstrom": {"Si17": 2.352, "Si2": 2.402, "Ge20": 2.422}, "bond_angles_degrees": [98.3, 99.0, 111.5], "iao_charge": -0.31, "iao_charge_in_the_clean_stack": -0.15}, {"atom": "O160", "bonds_angstrom": {"Si139": 1.604, "Si8": 1.639}, "bond_angles_degrees": [168.6], "iao_charge": -0.9, "iao_charge_in_the_clean_stack": -0.9}, {"atom": "O205", "bonds_angstrom": {"Si8": 1.656, "Si4": 1.671}, "bond_angles_degrees": [154.8], "iao_charge": -0.89, "iao_charge_in_the_clean_stack": -0.88}, {"atom": "Si7", "bonds_angstrom": {"H110": 1.5, "Si16": 2.375, "Ge15": 2.41}, "bond_angles_degrees": [105.9, 107.5, 107.7], "iao_charge": -0.14, "iao_charge_in_the_clean_stack": 0.12}], "distances_across_the_defect_angstrom": {"Si3–Si8": 2.39, "Si3–Si19": 2.4, "Si3–Ge24": 2.44, "Si19–Si8": 3.74, "Si19–Ge24": 3.75, "Si8–Ge24": 4.17}, "new_bonds_angstrom": {"Si3–Si8": 2.39, "Si3–Si14": 2.55, "Si3–Si19": 2.4, "Si3–Ge24": 2.44, "Si8–O160": 1.64, "Si8–O205": 1.66}, "broken_bonds_angstrom": {"Si3–Si12": 4.64, "Si3–O160": 3.45, "Si3–O205": 3.39, "Si7–Si8": 4.26, "Si8–Si14": 4.23}, "largest_move_of_a_host_atom_angstrom": {"within 5 Å": 3.04, "beyond": 1.2}, "included_correction_for_periodic_images_eV": 0.12, "near_atoms_angstrom": {"Si3": [-0.57, 0.54, 0.04], "Si8": [0.53, 0.17, -2.05], "Si19": [1.21, 1.33, 1.44], "Ge24": [-1.38, -1.38, 1.32], "O205": [2.16, 0.48, -1.98], "O160": [0.32, -1.29, -2.75], "O185": [-0.22, 1.25, -3.05], "Si14": [-2.44, 2.27, 0.12], "Si7": [-3.53, -0.71, -1.13], "Si10": [2.59, 2.75, 0.14], "Si28": [2.66, -0.06, 2.72], "Si12": [2.55, -2.89, -0.2], "Ge27": [0.02, -2.78, 2.78], "Si32": [-2.82, -0.08, 2.76], "Si16": [-2.89, -2.69, 0.0], "Ge25": [-0.04, 2.63, 2.98], "Si4": [3.53, 1.24, -1.39], "Si139": [-0.2, -2.68, -3.37], "Ge20": [3.91, -1.53, 1.27], "Si17": [1.43, -4.17, 1.42], "H110": [-3.79, -1.06, -2.57], "Ge15": [5.25, -0.05, -0.16], "Si2": [4.31, -4.14, -1.24]}}, "change of HSE06's formation energy in a cell of twice the area, eV": 0.14, "higher_forms_without_the_electronic_search": {"r²SCAN": [{"eV_higher": 0.42, "net_spin_moment_mu_B": 0, "broken_bonds_angstrom": {"Si3–Si12": 2.71}}, {"eV_higher": 1.06, "net_spin_moment_mu_B": 0, "new_bonds_angstrom": {"Si3–Si139": 2.55, "Si8–O160": 1.68}, "broken_bonds_angstrom": {"Si139–O160": 3.13}}, {"eV_higher": 1.34, "net_spin_moment_mu_B": 0, "new_bonds_angstrom": {"Si12–O205": 1.65}, "broken_bonds_angstrom": {"Si3–Si12": 3.26, "Si4–O205": 3.57}}]}}, {"charge": "−3", "formation_energy_eV": {"HSE06": 5.25, "HISS": 6.66, "r²SCAN": 4.46}, "in_HSE06": {"net_spin_moment_mu_B": 1, "atoms": [{"atom": "Si3", "bonds_angstrom": {"O205": 1.662, "O160": 1.677, "Ge24": 2.373, "Si12": 2.381}, "bond_angles_degrees": [106.6, 107.5, 108.1, 108.3, 110.8, 115.4], "iao_charge": 1.03, "iao_charge_in_the_clean_stack": 1.09}, {"atom": "Si19", "bonds_angstrom": {"Si10": 2.351, "Si28": 2.351, "Ge25": 2.381, "Ge24": 2.394}, "bond_angles_degrees": [106.3, 107.2, 107.3, 110.3, 111.5, 114.1], "iao_charge": 0.03, "iao_charge_in_the_clean_stack": 0.04}, {"atom": "Si8", "bonds_angstrom": {"O185": 1.691, "Si14": 2.364, "Si7": 2.395, "Ge24": 2.406}, "bond_angles_degrees": [102.9, 106.1, 107.1, 108.3, 110.9, 120.6], "iao_charge": 0.55, "iao_charge_in_the_clean_stack": 0.6}, {"atom": "Ge24", "bonds_angstrom": {"Si3": 2.373, "Si19": 2.394, "Si8": 2.406, "Ge27": 2.503}, "bond_angles_degrees": [103.4, 103.4, 105.8, 111.3, 112.1, 120.5], "iao_charge": -0.24, "iao_charge_in_the_clean_stack": -0.05}, {"atom": "Si16", "bonds_angstrom": {"Si6": 2.351, "Si7": 2.367, "Si21": 2.37, "Ge27": 2.44}, "bond_angles_degrees": [98.1, 102.7, 104.6, 109.6, 117.0, 123.6], "iao_charge": -0.12, "iao_charge_in_the_clean_stack": -0.08}, {"atom": "Si17", "bonds_angstrom": {"Si12": 2.383, "Ge9": 2.403, "Si26": 2.407}, "bond_angles_degrees": [99.5, 105.1, 105.1], "iao_charge": -0.07, "iao_charge_in_the_clean_stack": 0.05}, {"atom": "Ge27", "bonds_angstrom": {"Si16": 2.44, "Ge24": 2.503, "Si32": 2.539}, "bond_angles_degrees": [96.8, 96.9, 97.6], "iao_charge": -0.11, "iao_charge_in_the_clean_stack": -0.04}, {"atom": "Si32", "bonds_angstrom": {"Si40": 2.359, "Ge39": 2.393, "Si23": 2.417, "Ge27": 2.539}, "bond_angles_degrees": [102.9, 105.4, 107.5, 107.9, 108.6, 122.8], "iao_charge": 0.0, "iao_charge_in_the_clean_stack": 0.05}], "distances_across_the_defect_angstrom": {"Si3–Ge24": 2.37, "Si19–Ge24": 2.39, "Si8–Ge24": 2.41, "Si3–Si19": 3.74, "Si3–Si8": 3.97, "Si19–Si8": 4.17}, "new_bonds_angstrom": {"Si3–Ge24": 2.37, "Si8–Ge24": 2.41, "Si16–Ge27": 2.44, "Si19–Ge24": 2.39, "Ge27–Si32": 2.54}, "broken_bonds_angstrom": {"Si16–Ge24": 3.72, "Si17–Ge27": 3.11, "Ge24–Si32": 3.77, "Ge27–Ge35": 3.08, "Ge27–Si38": 3.2}, "largest_move_of_a_host_atom_angstrom": {"within 5 Å": 2.32, "beyond": 0.43}, "hirshfeld_spins": {"Si17": 0.2, "Ge27": 0.17, "Si32": 0.09, "Si26": 0.05}, "hyperfine_couplings_MHz": [{"atom": "Si17", "isotope": "Si-29", "isotropic": -304.3, "principal_values": [-353.4, -280.6, -279.0]}, {"atom": "Ge27", "isotope": "Ge-73", "isotropic": -212.9, "principal_values": [-226.1, -207.8, -204.8]}, {"atom": "Si32", "isotope": "Si-29", "isotropic": -72.8, "principal_values": [-97.1, -61.5, -59.7]}, {"atom": "Si26", "isotope": "Si-29", "isotropic": -20.5, "principal_values": [-33.0, -14.8, -13.7]}], "localised_orbitals": [{"eV": 1.08, "spin": "up", "filling": 1.0, "share_on_the_near_atoms": 0.35, "largest_shares": {"Ge27": 0.15, "Si17": 0.14, "Si32": 0.07, "Ge29": 0.04}}], "included_correction_for_periodic_images_eV": 0.25, "near_atoms_angstrom": {"Ge24": [0.01, -0.11, 0.13], "Si8": [-1.83, 0.85, -1.09], "Si3": [1.59, -1.16, -1.3], "Si19": [1.37, 1.25, 1.55], "Ge27": [-1.01, -1.76, 1.71], "O160": [0.74, -1.68, -2.65], "O205": [2.74, -0.08, -1.8], "O185": [-1.62, 1.36, -2.69], "Si10": [2.66, 2.61, 0.12], "Si7": [-3.46, -0.91, -1.08], "Si14": [-2.72, 2.58, 0.24], "Si16": [-2.62, -2.74, 0.16], "Si32": [-2.62, -0.15, 2.83], "Si12": [2.66, -2.87, -0.05], "Si28": [2.63, -0.19, 2.9], "Ge25": [0.0, 2.56, 2.99], "Si4": [3.81, 1.07, -1.27], "Si17": [1.22, -3.91, 1.54], "Si139": [-0.09, -2.87, -3.35], "Si23": [-4.12, 1.29, 1.58], "Si40": [-1.41, 1.21, 4.33], "Si6": [-1.59, -4.47, -1.05], "Ge9": [0.0, 5.33, 0.29], "Si21": [-3.96, -4.08, 1.59], "Ge39": [-4.03, -1.42, 4.28], "Si26": [2.64, -5.36, 2.83]}}, "change of HSE06's formation energy in a cell of twice the area, eV": 0.11}], "charges_tried_and_not_held": {"HSE06": {"−4": "the charge or a change of bonds went elsewhere in the stack"}, "r²SCAN": {"+2": "a hole lay in the stack's own filled states, wholly or in part", "−4": "an electron lay in the stack's own empty states, wholly or in part"}}, "agreement_of_the_functionals": {"formation_energies_of_one_sign": "6 of 6"}, "run_times": ["r²SCAN relaxation in our DFT code (208 atoms): 57 s on 16 vCPUs (AMD EPYC).", "search of the defect's forms with the learned potential PET-MAD, 2 runs (207 atoms): 273 to 307 s each on 16 vCPUs (AMD EPYC).", "r²SCAN single point with a search for lower states in our DFT code (208 atoms): 113 s on 16 vCPUs (AMD EPYC).", "r²SCAN rough single points on the proposed forms in our DFT code, 7 runs (207 atoms): 102 to 124 s each on 16 vCPUs (AMD EPYC 9755, Intel Xeon 6975P-C).", "r²SCAN relaxation in our DFT code, 77 runs (207 to 208 atoms): 11 to 60 s each on one H100.", "relaxations with a learned potential, and not DFT, 12 runs (207 atoms): 3 to 14 s each on one shared H100.", "r²SCAN single point with a search for lower states in our DFT code, 10 runs (207 atoms): 11 to 34 s each on one H100.", "HSE06 relaxation in our DFT code (208 atoms): 292 s on 16 vCPUs (AMD EPYC).", "HSE06 single point with a search for lower states in our DFT code (208 atoms): 31 s on one H200.", "HSE06 relaxation in our DFT code, 14 runs (207 to 415 atoms): 16 to 72 s each on one H100.", "HSE06 single point with a search for lower states in our DFT code, 11 runs (207 atoms): 33 to 53 s each on one H100.", "HISS single point with a search for lower states in our DFT code, 7 runs (207 to 208 atoms): 47 to 64 s each on one H100.", "TASK single point with a search for lower states in our DFT code, 6 runs (207 atoms): 11 to 22 s each on one H100.", "TASK single point with a search for lower states in our DFT code (208 atoms): 99 s on 16 vCPUs (AMD EPYC).", "HSE06 relaxation in our DFT code (416 atoms): 37 s on one H200."]}